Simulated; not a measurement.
{"formula": "Rb2PbUO6", "space_group": "Fm-3m", "property": "relaxed structure and formation energy", "method": {"name": "r²SCAN", "program": "dft", "known_error": "On compounds of Pa to Cm in our tests, with or without rVV10, it missed over 50 measured formation enthalpies by 0.07 to 0.08 eV per atom and 147 volumes by 2.2% on average. Its competing phases and elements may have used any of our builds. Put on one zero, their energies agreed within 0.13 meV per atom in nine of ten, but about one magnetic run in fifty ended in another state."}, "notes": ["A learned potential took the relaxation's first steps, and DFT finished it. No distortion of lower symmetry was looked for, except any that an order of spins or orbitals brings, so the crystal may be unstable against one.", "The values with spin–orbit coupling rest on a further run, with no atom moved. All the others leave it out. With Pa to Cm we haven't tested the coupling's effect on the formation energy against measurement, and it can differ much between functionals and between programs.", "The hull is built from a list of measured and predicted phases of these elements, in the same method. Most of those were relaxed by a learned potential and then loosely by DFT, which in a few left the potential's cell as it was.", "In our tests the cohesive energies of Th to Cm missed by up to 1 eV per atom.", "Without spin–orbit coupling, which lowers free atoms of Tl, Pb, Bi and Po, the cohesive energy is too high.", "The formation energy is relative to bcc Rb, fcc Pb, α-U and O₂ molecules.", "Our list of phases has no other structure of this formula, so none was compared.", "Uranium has no stable isotope, so this crystal is radioactive.", "Where empty 5f levels set the gap, that in r²SCAN can be far narrower than a hybrid functional's, and we haven't tested it against measurement.", "With spin–orbit coupling a gap in r²SCAN is usually too narrow, so it needn't be nearer the real one than the gap without."], "values": {"formation_energy_eV_per_atom": -2.273, "energy_above_hull_meV_per_atom": 5, "cohesive_energy_eV_per_atom": 4.96, "band_gap_eV": 2.06, "gap_is_direct": true, "least_direct_gap_eV": 2.06, "density_g_per_cm3": 7.55, "volume_Å3_per_atom": 15.67, "magnetic_order": "none", "formation_energy_with_spin_orbit_eV_per_atom": -2.272, "band_gap_with_spin_orbit_eV": 1.74, "least_direct_gap_with_spin_orbit_eV": 1.74, "dimensions_of_bonding": 3, "is_polar": false, "nearest_neighbours_Å": {"U–O": 2.08, "Pb–O": 2.2, "Rb–O": 3.03}, "neighbours": {"Rb": "12 O at 3.03 Å [RbO₁₂ cuboctahedron]", "Pb": "6 O at 2.20 Å [PbO₆ octahedron]", "U": "6 O at 2.08 Å [UO₆ octahedron]", "O": "1 U at 2.08 Å, 1 Pb at 2.20 Å and 4 Rb at 3.03 Å"}, "shortest_distances_of_other_pairs_Å": {"Rb–Pb": 3.71, "Rb–U": 3.71}, "lowest_mixture_of_other_formulas": [{"formula": "Rb2UO4", "space_group": "I4/mmm", "share_of_atoms": 0.7, "formation_energy_eV_per_atom": -2.842, "structure_is_from": "the Materials Project"}, {"formula": "PbO2", "space_group": "P4_2/mnm", "share_of_atoms": 0.3, "formation_energy_eV_per_atom": -0.964, "structure_is_from": "the Materials Project"}], "energy_above_that_mixture_meV_per_atom": 5}, "structure": {"cell": {"a": 8.559}, "sites": [["Rb", "8c", 0.25, 0.25, 0.25], ["Pb", "4a", 0, 0, 0], ["U", "4b", 0.5, 0.5, 0.5], ["O", "24e", 0.2572, 0, 0]], "relaxed_in": "r²SCAN", "before_relaxation": {"source": "a calculated one from the Alexandria database", "space_group": "Fm-3m", "cell": {"a": 8.664}, "sites": [["Rb", "8c", 0.25, 0.25, 0.25], ["Pb", "4a", 0, 0, 0], ["U", "4b", 0.5, 0.5, 0.5], ["O", "24e", 0.259, 0, 0]]}}, "notes_on_the_results": {"notes": ["Through its 6 O, Pb shares corners with 6 U. Through its 6 O, U shares corners with 6 Pb. That count leaves out Rb.", "No moments survive from a start with parallel spins.", "The band gap is direct, at L."]}, "run_times": {"relaxation_and_ground_state": ["The learned potential PET-OMat, first guess at the structure, which DFT may not use (10 atoms): 10 s on 4 vCPUs (AMD EPYC).", "r²SCAN single point, 3 runs (10 atoms): from 8 s (6×6×6 k-mesh) to 16 s (4×4×4 k-mesh, spin-polarised) on 4 vCPUs (Intel Xeon), summing to 33 s.", "r²SCAN relaxation (10 atoms, 4×4×4 k-mesh, 5 steps): 23 s on 4 vCPUs (Intel Xeon).", "r²SCAN single point with band energies, 2 runs (10 atoms, 4×4×4 k-mesh): 13 s (bands at 22 k-points) and 14 s (bands at 32 k-points) on 4 vCPUs (Intel Xeon).", "r²SCAN+SOC single point with band energies (10 atoms, 4×4×4 k-mesh, bands at 8 k-points): 19 s on 4 vCPUs (Intel Xeon).", "r²SCAN+SOC single point with band energies (10 atoms, 4×4×4 k-mesh, with a search for the band edges over many further k-points): 8 s on 16 vCPUs (Intel Xeon).", "Together these used 9.6 vCPU-minutes."]}}